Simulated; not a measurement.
{"formula": "Ag4SnP10", "space_group": "R3m", "property": "lattice thermal conductivity", "of": {"temperature_K": 600}, "method": {"name": "the phonons' Boltzmann equation with three-phonon, four-phonon and isotope scattering but none by electrons, and wave-like tunnelling between branches, on forces from r²SCAN", "program": "The DFT code, phono3py 4.13 and FourPhonon 1.3, with our own scripts for the force constants", "known_error": "In our test of r²SCAN near 300 K on 7 crystals with such strongly damped phonons, it was typically a factor of 1.4 from the measured value, and mostly too low. None of those was a metal or a magnet, or held hydrogen."}, "notes": ["The crystal is taken as perfectly ordered, and any mixing of its elements on one kind of site, as in a solid solution, would usually lower the conductivity, and greatly if their masses differ widely.", "The conductivity is a mean over directions, for the perfect lattice as it is at 0 K, whether or not that survives to this temperature.", "The force constants were fitted to the forces in 92 randomly displaced supercells, without the long-range forces of Born charges, which need a gap.", "In r²SCAN the crystal has no gap, or one of under 0.1 eV. Heat that electrons carry, which is most of a good metal's, is left out, and so is their scattering of phonons. In our test, InAs, InSb and black phosphorus, whose calculated gaps are under 0.1 eV, came within 13% of their measured conductivities. Cu, TiC and θ-TaN came within 15% of the lattice's part in published calculations that have that scattering, but W was 4 times as high. Al was about 2 to 3.5 times as high as published even without it. TiN, HfN, TaC and NbC, which were checked for their high values, were 4 to 9 times as high as published lattice parts.", "The strongest bonds set the cubic forces' share, which says little of a loosely held atom.", "The carriers' medians are weighted by the heat that each mode carries, and that of the free path needn't be the product of the other two. These medians follow whichever modes still carry the heat, so more scattering can raise them.", "Branches are counted from the lowest at each wavevector.", "The phonons' mesh has 441 wavevectors, and a listed mode's share of the heat is that of all its equivalent wavevectors together. The modes nearest Γ also stand for the longer waves that the mesh misses, so their shares, and those of the lowest frequencies, depend on the mesh. The four-phonon rates are sampled at random, so the lifetime and share of a mode that is scattered mostly that way can be far off.", "Tunnelling between branches is in the conductivity, and is left out of the shares of the heat and of the medians.", "An element's sites are numbered in the order in which the structure lists them.", "The heat capacity and the diffusivity too are the vibrations' alone.", "The supercells' electrons are smeared by 0.2 eV, which weakens any anomaly that comes from the Fermi surface.", "Wavevectors q are in the reciprocal axes of the conventional cell.", "The values leave out spin–orbit coupling."], "caution": "Some of these results are doubtful; see the notes after them.", "structure": {"cell": {"a": 7.491, "c": 18.731}, "sites": [["Ag", "3a", 0, 0, 0], ["Ag", "9b", 0.1359, 0.8641, 0.463], ["Sn", "3a", 0, 0, 0.5859], ["P", "3a", 0, 0, 0.1308], ["P", "9b", 0.1544, 0.8456, 0.329], ["P", "9b", 0.1745, 0.8255, 0.8341], ["P", "9b", 0.1746, 0.8254, 0.9504]], "relaxed_in": "r²SCAN", "starting_structure": "a calculated one, made by putting other elements into a structure from the Materials Project or the Crystallography Open Database and relaxing it with the learned potential PET-OMat"}, "values": {"conductivity_W_per_m_K": 1.2, "conductivity_by_axis_W_per_m_K": {"a": 1.1, "b": 1.1, "c": 1.4}, "isotopically_pure_conductivity_W_per_m_K": 1.2, "conductivity_in_100_nm_grains_W_per_m_K": 0.87, "conductivity_by_axis_within_one_100_nm_grain_W_per_m_K": {"a": 0.84, "b": 0.84, "c": 0.92}, "frequency_below_which_heat_is_carried_in_100_nm_grains_cm-1": {"50%": 40, "90%": 142}, "percent_of_heat_by_the_lowest_three_branches_in_100_nm_grains": 65, "lattice_thermal_diffusivity_mm2_per_s": 0.6, "isochoric_heat_capacity_MJ_per_m3_K": 1.97, "heat_carriers": {"median_free_path_nm": 32, "median_speed_km_per_s": 2.4, "median_lifetime_ps": 8.7, "percent_of_heat_capacity_that_carries_half_the_heat": 0.3}, "frequency_below_which_heat_is_carried_cm-1": {"50%": 34, "90%": 135}, "percent_of_heat_by_frequency_cm-1": {"0 to 20": 18, "20 to 40": 45, "40 to 60": 12, "60 to 80": 3, "80 to 100": 4, "100 to 120": 3, "120 to 140": 8, "140 to 160": 3, "over 160": 4}, "percent_of_heat_by_branch": {"1": 34, "2": 29, "3": 12, "4": 0, "5": 0, "6": 1, "7 to 45": 23}, "modes_that_carry_the_most_heat": [{"branch": 2, "at": "q = (1/7, 0, 0)", "equivalent_wavevectors": 6, "frequency_cm-1": 20, "speed_km_per_s": 2.7, "lifetime_ps": 31, "percent_of_heat": 8.0}, {"branch": 1, "at": "q = (1/7, 0, 0)", "equivalent_wavevectors": 6, "frequency_cm-1": 18, "speed_km_per_s": 2.5, "lifetime_ps": 33, "percent_of_heat": 7.4}, {"branch": 1, "at": "q = (0, 0, 1/3)", "equivalent_wavevectors": 2, "frequency_cm-1": 15, "speed_km_per_s": 2.4, "lifetime_ps": 94, "percent_of_heat": 5.5}, {"branch": 2, "at": "q = (0, 0, 1/3)", "equivalent_wavevectors": 2, "frequency_cm-1": 15, "speed_km_per_s": 2.4, "lifetime_ps": 94, "percent_of_heat": 5.5}, {"branch": 3, "at": "q = (1/7, 0, 0)", "equivalent_wavevectors": 6, "frequency_cm-1": 36, "speed_km_per_s": 4.4, "lifetime_ps": 7.3, "percent_of_heat": 5.1}, {"branch": 1, "at": "q = (1/7, 0, 1/3)", "equivalent_wavevectors": 6, "frequency_cm-1": 21, "speed_km_per_s": 2.1, "lifetime_ps": 36, "percent_of_heat": 4.6}, {"branch": 2, "at": "q = (1/7, 0, 1/3)", "equivalent_wavevectors": 6, "frequency_cm-1": 29, "speed_km_per_s": 3.1, "lifetime_ps": 15, "percent_of_heat": 4.2}, {"branch": 1, "at": "q = (0, 1/7, 1/3)", "equivalent_wavevectors": 6, "frequency_cm-1": 28, "speed_km_per_s": 2.6, "lifetime_ps": 18, "percent_of_heat": 3.4}], "heat_capacity_weighted_anharmonic_linewidth_percent_of_frequency": 4.7, "that_linewidth_without_four_phonon_scattering_percent": 2.8, "cubic_forces_at_classical_thermal_displacements_percent_of_harmonic": 24, "four_phonon_percent_of_heat_carrying_phonons_scattering": 21, "tunnelling_percent_of_conductivity": 15}, "ground_state": {"method": "r²SCAN", "program": "dft", "energy_above_hull_meV_per_atom": 5, "magnetic_order": "none"}, "notes_on_the_results": {"notes": ["The conductivity would be 30% higher without four-phonon scattering, and unchanged in the relaxation-time approximation.", "Our own correction for the longest sound waves, which phono3py's mesh samples poorly, gives 17% of the conductivity.", "The grains' walls are taken to scatter every phonon. The conductivity in grains includes 0.17 W/(m K) of tunnelling, which was calculated again with the walls' scattering added to the modes' widths. The values by axis within one grain include tunnelling.", "Tunnelling isn't calculated again for the mean values without four-phonon scattering and with one isotope of each element, but is held at 0.18 W/(m K).", "By the fitted force constants, the lowest optical mode at Γ is 67 cm⁻¹, moving the atoms mostly perpendicular to c, with 81% of its kinetic energy on Ag (81% on Ag2) and 19% on P (11% on P3); and the lowest mode of the waves that double the cell, at q = (0, 0, 3/2), is 45 cm⁻¹, moving the atoms mostly perpendicular to c, with 58% of its kinetic energy on Ag (51% on Ag2), 24% on P and 18% on Sn. A mode can be low because its atoms are heavy, so these shares needn't show which atom is held most loosely.", "At 600 K its phonons are strongly damped. Heat then also shifts their frequencies, which is left out, and can change the value by a third or more.", "A separate calculation of its harmonic spectrum, by frozen waves, found no imaginary mode at its own wavevectors."]}, "run_times": {"this_property": ["Drawing of randomly displaced supercells: 1 s on 4 vCPUs (AMD EPYC).", "r²SCAN single point, 96 runs: from 13 s (45 atoms, 24 k-points) to 70 s (75 atoms, 36 k-points) on 16 vCPUs, summing to 49 min.", "phono3py and FourPhonon, phonon Boltzmann transport with three-phonon scattering and randomly sampled four-phonon processes, after a fit of force constants to given forces (15 atoms, 441 three-phonon q-points): 3.5 min on 16 vCPUs (AMD EPYC).", "Together these used 14 vCPU-hours."]}}